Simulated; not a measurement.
{"formula": "Ag2Al2TeSe3", "space_group": "C2", "property": "electric field gradients and quadrupole couplings", "method": {"name": "r²SCAN+rVV10", "program": "dft", "known_error": "In our tests on 74 crystals, 83 quadrupole couplings of various elements lay typically 10% from the measured ones, and within 25% four times in five, though small ones can be far off."}, "notes": ["The gradients are for atoms at rest. Vzz is the tensor's principal value of largest size. A coupling is the size of eQVzz/h, for the isotope's tabulated quadrupole moment Q (Stone, IAEA, INDC(NDS)-0833, 2021). A site's number counts its element's sites in the structure's order.", "Spin–orbit coupling is left out, which can move the gradients at and beside Te. In our tests it moved some heavy elements' by next to nothing, and Bi's in Bi₂Se₃ by over half.", "The remaining notes are on the crystal's structure and ground state.", "r²SCAN+rVV10 puts Cu's and Ag's filled d levels too high, so such a compound's gap is typically 0.6 to 1.1 eV too narrow, and can close."], "caution": "Some of these results are doubtful; see the notes after them.", "values": {"sites": {"Ag": {"Vzz_1e21_V_per_m2": 4.13, "asymmetry": 0.23}, "Al": {"Vzz_1e21_V_per_m2": 0.21, "asymmetry": 0.34, "Vzz_axis": "towards a neighbouring Te", "isotope": "27Al", "quadrupole_coupling_size_MHz": 0.743, "highest_NQR_line_MHz": 0.218}, "Te": {"Vzz_1e21_V_per_m2": -17.7, "asymmetry": 0.89}, "Se1": {"Vzz_1e21_V_per_m2": 9.74, "asymmetry": 0.75}, "Se2": {"Vzz_1e21_V_per_m2": -12.6, "asymmetry": 0.63}}}, "structure": {"cell": {"a": 12.573, "b": 6.013, "c": 6.137, "beta": 117.71}, "sites": [["Ag", "4c", 0.133, 0, 0.873], ["Al", "4c", 0.129, 0.5251, 0.3892], ["Te", "2a", 0, 0.2886, 0], ["Se", "2b", 0, 0.7369, 0.5], ["Se", "4c", 0.2495, 0.2697, 0.7107]], "relaxed_in": "r²SCAN+rVV10", "starting_structure": "a calculated one from the Open Quantum Materials Database"}, "ground_state": {"method": "r²SCAN+rVV10", "program": "dft", "energy_above_hull_meV_per_atom": 29, "magnetic_order": "none"}, "notes_on_the_results": {"notes": ["By Löwdin's projections, Al's p orbital along the axis of Vzz holds 0.59 electrons, and the two across it 0.55 each on average. These counts move charge from anions to cations, so they compare only between sites with like neighbours, and to about 0.03 electron. In our tests an imbalance of under 0.2 electron followed the gradient poorly.", "Where the asymmetry is near 1, Vzz's sign and axis say little."]}, "run_times": {"this_property": ["r²SCAN+rVV10 single point with electric field gradients (8 atoms, 200 k-points): 23 s on 4 vCPUs (AMD EPYC).", "r²SCAN+rVV10 single point (8 atoms, 200 k-points): 35 s on 4 vCPUs (AMD EPYC).", "Together these used 3.9 vCPU-minutes."]}}